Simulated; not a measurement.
{"reaction": "[Pd(H₂O)₄]²⁺ + C₂H₇NO ⇌ [Pd(C₂H₇NO)(H₂O)₂]²⁺ + 2 H₂O", "what": "Binding of C₂H₇NO, to give Pd(II) with 1 × ethanolamine, at a net charge of +2", "ligand": {"name": "ethanolamine", "as_a_neutral_molecule": "C₂H₇NO", "SMILES_without_its_movable_protons,_and_with_its_donors_numbered": "[NH2:1]CC[O-:2]"}, "about": "An equilibrium in water at 25 °C and infinite dilution, of the sort that decides what wet etches, cleans and polishes dissolve and keep in solution. A complex here has one central atom, and is given in its lowest form found, with whatever number of bound waters that has. Ions and ligands are crossed to fill series, so many of these species would really precipitate, polymerise or react further, or form too slowly to be seen, and none of that is considered.", "series": ["Binding of C₂H₇NO, to give M(II) with 1 × ethanolamine, at a net charge of +2", "Binding of L, with a charge of 0, to give Pd(II) with 1 × L, at a net charge of +2", "Binding of C₂H₇NO, to give Pd(II) with n × ethanolamine, at a net charge of +2"], "method": {"solvent": "There are two models of the water, both inside a continuum. The fuller one gives each solute 12 explicit outer waters, beyond any that are bound to its centre. The other has no outer waters. The continuum has no hydrogen bonds, and hydrates small or highly charged ions too weakly, so without outer waters a reaction that neutralises charge is often too favourable by many powers of ten.", "structures": "The learned potential OrbMol-v2, with a cheap continuum and corrections from DFT, searched the number of bound waters, the donors, the protons' places, the shape and the conformation. The lowest forms were then relaxed in B3LYP-D4 by PySCF, in C-PCM water with SMD's radii, with def2-SVP on H to F, def2-TZVP on heavier atoms (less the main groups' f functions), and diffuse functions on N, chalcogens and halogens. They were ranked by their free energy in ωB97M-V, the main method, less 8 kJ/mol for each bound water, which is our estimate of its gain from outer waters. The lowest was given outer waters, as were any close second and any likely form with one or two more bound waters, which may last only among outer ones. The lowest of those was then taken, by that method and the potential's vibrations, or by DFT's own where those were in doubt. It's used in every method. The model with no outer waters uses the form from which that cluster was begun, which needn't be its own lowest. Except under its clusters, a species is described below as it is with no outer waters.", "outer_waters": "The learned potential searched about 250 arrangements of the outer waters on that form, and B3LYP-D4 relaxed the whole of the likeliest cluster in which the solute keeps its protons and ligands. Its vibrations are from one-sided differences of DFT's forces, less the potential's estimate of their anharmonic error. A solute X has the chemical potential of X(H₂O)₁₂, less that of (H₂O)₁₂ at a twelfth of the liquid's concentration. One minimum so stands for the liquid's many arrangements. Bound waters may come off as it relaxes, which leaves more than 12 outer ones, and those further ones are subtracted at water's own chemical potential. The solute's conformation isn't searched again among the waters, so it may keep an inner hydrogen bond that they would really open. A free ligand, or an ion with only water's ligands, usually has the mean of two or three independent searches. Any CCSD(T) value with outer waters is ωB97M-V's, plus what CCSD(T) changes in the reaction without them, in which each proton is for this counted as H₃O⁺ less H₂O. There is none if a species has another form among the waters.", "free_energies": "All methods share the terms for nuclear motion: a rigid rotor with B3LYP-D4's unscaled harmonic vibrations, from differences of its forces, with Grimme's free-rotor entropy for modes under about 100 cm⁻¹. Small imaginary wavenumbers, which waters' nearly free turns often give, count as real. The terms include the spin's multiplicity and the symmetry number, which for a complex and its clusters is that of its donors on the nearest ideal polyhedron, halved if it's chiral and its ligand isn't. A linear complex has the whole molecule's, if that is larger. Other forms, conformers and orbital degeneracy aren't counted. Solutes are at 1 mol/L, and water is the pure liquid.", "energies": "Final energies are single points by PySCF, in the def2-TZVPD basis with density fitting, in SMD's continuum of water at 25 °C, with SMD18's radii for Br and I and at least 2 Å for each metal. Elements past Kr have def2's scalar-relativistic core potentials, and there is no other relativity, no spin–orbit coupling and no counterpoise correction. The second continuum is C-PCM, with 1.2 times the van der Waals radii (1.32 Å for H, and at least 2.4 Å for metals) and no surface tensions. The values in a vacuum are on the same structures. There most ions with two or more negative charges don't bind their last electrons, which only the basis holds in. CCSD(T) is a composite estimate of its basis limit in a vacuum, with ωB97M-V's solvation energy added: Hartree–Fock in quadruple zeta, MP2's correlation extrapolated from triple and quadruple zeta (both by PySCF), and Psi4's DLPNO-CCSD(T) less its local MP2 in triple zeta, with its normal cut-offs, but for a tight one on pairs and looser ones on triples. The bases are jun-cc-pV(n+d)Z for H, B to F and Al to Cl, cc-pwCVnZ for the d block, and aug-cc-pwCVnZ less its highest diffuse shell for the heavier p block, with core potentials from Cu on. The d block's outer cores and the heavier p block's d shells are correlated, and other cores are frozen. On 14 small reactions of ours, the local approximation was 0.014 eV (0.6% of their mean size) from canonical CCSD(T) on average, and at most 0.04 eV (3%), and bound every complex a little too weakly.", "water": "With outer waters, a water molecule's chemical potential is the step from (H₂O)₁₂ to (H₂O)₁₃, by the means of about 16 searches of each. Without them, it's that of one molecule in the continuum, at 55.34 mol/L.", "properties": "Charges, spins and Wiberg's bond orders are of ωB97M-V's orbitals in SMD, in intrinsic atomic orbitals that are built on the free atoms' Hartree–Fock orbitals. The frontier levels are that calculation's too, where the lowest empty one is often a diffuse state, and the dipole is about the centre of mass.", "tests": "Of 464 species that were searched again with twice the starts, 13 came out over 14 kJ/mol lower with outer waters, which is 2.5 powers of ten in a constant, and 13 as much higher. The largest fall was 25 kJ/mol. Of 925 searches of outer waters on ions that had several, 1 ended over 25 kJ/mol above their middle one, or the lower of two. Such a stray is left out, but wouldn't be noticed in a complex with a ligand, which nearly always has only one. In 189 reactions with no outer waters, ωB97M-V/def2-QZVPPD was 2.9 kJ/mol from the main method on average (4.2% of their free energies' mean size). In 189 reactions with no outer waters, ωB97M-V by Psi4 was 0.9 kJ/mol from the main method on average (1.3% of their free energies' mean size).", "runs": "The runs below include those on rival forms, whose warnings needn't apply to the forms that are used."}, "doubts": ["Some of these results are doubtful; see the notes after them."], "results": [{"model": "with 12 outer waters", "equation": "[Pd(H₂O)₄]²⁺ + C₂H₇NO ⇌ [Pd(C₂H₇NO)(H₂O)₂]²⁺ + 2 H₂O", "known_error": "Against 553 binding constants that were measured, or follow from measured constants, ωB97M-V's values with 12 outer waters were 2.5 powers of ten off on average (50% of their mean size), with a mean error of +1.8. The other methods' average misses were: PBE0-D3(BJ) 3.3, r²SCAN-D4 2.9, CCSD(T) 2.5 (on 131). Between like-charged cases that differ only in the ion or the ligand, the 2741 changes were off by 67% of their measured mean size, and 92% of the 1754 of a power of ten or more had the right sign. Within one oxidation state, the 2708 changes were off by 67% of their measured mean size, and 92% of the 1736 of a power of ten or more had the right sign. The check of ωB97M-V, whose marks were 2 powers of ten, 50% and 85%, was missed. For the 172 with a ligand that we class, like this one, as binding by two donors, the mean error was +2.3, with a standard deviation of 1.8. For the 78 with this case's charges, the mean error was +2.4, with a standard deviation of 1.8. For the 11 with this ion, the mean error was +0.3, with a standard deviation of 1.9. Too few have this ligand to give an error for those.", "scatter": "Independent searches of one solute's outer waters scatter by about 6 kJ/mol, which here is a standard deviation of about 1.3 in the value.", "log₁₀ K of binding": {"ωB97M-V": 10.8, "PBE0-D3(BJ)": 11.6, "r²SCAN-D4": 10.9, "CCSD(T)": 12.9}, "agreement": "The 4 methods agree in sign, and span 2.1, or 19% of ωB97M-V's value. They share the structures and the model of the water, whose errors aren't in that spread."}, {"model": "with no outer waters", "equation": "[Pd(H₂O)₄]²⁺ + C₂H₇NO ⇌ [Pd(C₂H₇NO)(H₂O)₂]²⁺ + 2 H₂O", "known_error": "Against 553 binding constants that were measured, or follow from measured constants, ωB97M-V's values with no outer waters were 9.3 powers of ten off on average (185% of their mean size), with a mean error of +9.3. The other methods' average misses were: PBE0-D3(BJ) 10.0, r²SCAN-D4 10.1, LC-ωPBE-D3(BJ) 10.4, CCSD(T) 9.1 (on 188). Between like-charged cases that differ only in the ion or the ligand, the 2741 changes were off by 121% of their measured mean size, and 93% of the 1754 of a power of ten or more had the right sign. Within one oxidation state, the 2708 changes were off by 120% of their measured mean size, and 93% of the 1736 of a power of ten or more had the right sign. The check of ωB97M-V, whose marks were 2 powers of ten, 50% and 85%, was missed. For the 172 with a ligand that we class, like this one, as binding by two donors, the mean error was +9.8, with a standard deviation of 4.6. For the 78 with this case's charges, the mean error was +4.3, with a standard deviation of 3.5. For the 11 with this ion, the mean error was +6.0, with a standard deviation of 3.2. Too few have this ligand to give an error for those.", "log₁₀ K of binding": {"ωB97M-V": 17.1, "PBE0-D3(BJ)": 18.3, "r²SCAN-D4": 18.1, "LC-ωPBE-D3(BJ)": 18.6, "CCSD(T)": 19.2}, "agreement": "The 5 methods agree in sign, and span 2.1, or 12% of ωB97M-V's value. They share the structures and the model of the water, whose errors aren't in that spread.", "in_another_continuum": {"ωB97M-V in C-PCM": 20.3}}], "free_energy's_parts_kJ_per_mol": {"ωB97M-V energy in a vacuum": -153.7, "ωB97M-V SMD solvation": 67.9, "B3LYP-D4 nuclear motion, with spin and symmetry": -11.7, "total with no outer waters": -97.5, "ωB97M-V change to the model with outer waters": 35.8, "total with 12 outer waters": -61.7}, "species": [{"species": "[Pd(H₂O)₄]²⁺", "spin": "singlet", "spins_tried": ["singlet"], "coordination_number": 4, "shape": "square planar", "bonds_to_the_centre": [{"donor": "H₂O", "B3LYP-D4_lengths_Å": [2.037, 2.037, 2.039, 2.039], "ωB97M-V_bond_orders": [0.34, 0.34, 0.33, 0.33]}], "ωB97M-V_charges_e": {"Pd": 1.11, "H₂O, on average": 0.22}, "most_positive_proton": {"on": "O", "ωB97M-V_charge_e": 0.457, "B3LYP-D4_bond_length_Å": 0.976}, "ωB97M-V_levels_eV": {"highest filled": -11.048, "lowest empty": -1.159}, "ωB97M-V_dipole_D": 3.67, "ωB97M-V_SMD_solvation_energy_kJ_per_mol": -980.7, "CCSD_T1_diagnostic": 0.0158, "B3LYP-D4_zero_point_energy_kJ_per_mol": 270.7, "B3LYP-D4_symmetric_stretch_of_the_bonds_to_the_centre_cm⁻¹": 446, "symmetry_number": 8, "searched": {"relaxations by the learned potential": 264, "constitutions ranked by DFT": 4, "forms that DFT began to relax": 5}, "its_clusters_with_outer_waters": [{"hydrogen_bonds_given_to_the_outer_waters": 8, "hydrogen_bonds_taken_from_them": 2, "ωB97M-V_charge_on_them_e": 0.71, "B3LYP-D4_bonds_to_the_centre_Å": {"H₂O": [2.032, 2.036, 2.036, 2.044]}, "ωB97M-V_chemical_potential_less_that_with_no_outer_waters_kJ_per_mol": -66.3}, {"hydrogen_bonds_given_to_the_outer_waters": 8, "hydrogen_bonds_taken_from_them": 2, "ωB97M-V_charge_on_them_e": 0.65, "B3LYP-D4_bonds_to_the_centre_Å": {"H₂O": [2.03, 2.038, 2.04, 2.048]}, "ωB97M-V_chemical_potential_less_that_with_no_outer_waters_kJ_per_mol": -47.0}, {"hydrogen_bonds_given_to_the_outer_waters": 8, "hydrogen_bonds_taken_from_them": 2, "ωB97M-V_charge_on_them_e": 0.74, "B3LYP-D4_bonds_to_the_centre_Å": {"H₂O": [2.034, 2.034, 2.035, 2.043]}, "ωB97M-V_chemical_potential_less_that_with_no_outer_waters_kJ_per_mol": -60.4}]}, {"species": "C₂H₇NO", "spin": "singlet", "the_ligands'_movable_protons_are_on": {"alcohol O": 1}, "most_positive_proton": {"on": "O", "ωB97M-V_charge_e": 0.397, "B3LYP-D4_bond_length_Å": 0.97}, "ωB97M-V_most_negative_donor's_charge_e": -0.72, "ωB97M-V_levels_eV": {"highest filled": -9.259, "lowest empty": 1.244}, "ωB97M-V_dipole_D": 1.69, "ωB97M-V_SMD_solvation_energy_kJ_per_mol": -39.8, "CCSD_T1_diagnostic": 0.0097, "B3LYP-D4_zero_point_energy_kJ_per_mol": 255.5, "symmetry_number": 1, "searched": {"relaxations by the learned potential": 132, "constitutions ranked by DFT": 2, "forms that DFT began to relax": 4}, "its_clusters_with_outer_waters": [{"hydrogen_bonds_given_to_the_outer_waters": 1, "hydrogen_bonds_taken_from_them": 3, "ωB97M-V_charge_on_them_e": -0.17, "ωB97M-V_chemical_potential_less_that_with_no_outer_waters_kJ_per_mol": 5.1}, {"hydrogen_bonds_given_to_the_outer_waters": 2, "hydrogen_bonds_taken_from_them": 3, "ωB97M-V_charge_on_them_e": -0.16, "ωB97M-V_chemical_potential_less_that_with_no_outer_waters_kJ_per_mol": 7.3}, {"hydrogen_bonds_given_to_the_outer_waters": 1, "hydrogen_bonds_taken_from_them": 2, "ωB97M-V_charge_on_them_e": -0.12, "ωB97M-V_chemical_potential_less_that_with_no_outer_waters_kJ_per_mol": 11.8}]}, {"species": "[Pd(C₂H₇NO)(H₂O)₂]²⁺", "spin": "singlet", "spins_tried": ["singlet"], "coordination_number": 4, "shape": "square planar", "opposite_each_other": ["H₂O and alcohol OH of C₂H₇NO", "H₂O and amine N of C₂H₇NO"], "bonds_to_the_centre": [{"donor": "amine N of C₂H₇NO", "B3LYP-D4_lengths_Å": [2.014], "ωB97M-V_bond_orders": [0.51]}, {"donor": "alcohol OH of C₂H₇NO", "B3LYP-D4_lengths_Å": [2.047], "ωB97M-V_bond_orders": [0.32]}, {"donor": "H₂O", "B3LYP-D4_lengths_Å": [2.057, 2.088], "ωB97M-V_bond_orders": [0.3, 0.25]}], "ωB97M-V_charges_e": {"Pd": 1.0, "C₂H₇NO": 0.61, "H₂O, on average": 0.19}, "the_ligands'_movable_protons_are_on": {"alcohol O, bound to the centre": 1}, "most_positive_proton": {"on": "O", "ωB97M-V_charge_e": 0.453, "B3LYP-D4_bond_length_Å": 0.975}, "ωB97M-V_levels_eV": {"highest filled": -10.65, "lowest empty": -0.719}, "ωB97M-V_dipole_D": 4.0, "ωB97M-V_SMD_solvation_energy_kJ_per_mol": -891.0, "CCSD_T1_diagnostic": 0.0161, "B3LYP-D4_zero_point_energy_kJ_per_mol": 404.3, "symmetry_number": 1, "searched": {"relaxations by the learned potential": 352, "constitutions ranked by DFT": 22, "forms that DFT began to relax": 9}, "other_forms": [{"form": "[Pd(C₂H₇NO)(H₂O)₃]²⁺", "spin": "singlet", "shape": "square planar", "donors": {"amine N of C₂H₇NO": 1, "H₂O": 3}, "the_ligands'_movable_protons_are_on": {"alcohol O": 1}, "free_energy_above_it_with_no_outer_waters_kJ_per_mol": {"ωB97M-V": 11.4, "PBE0-D3(BJ)": 6.2, "r²SCAN-D4": 5.1, "LC-ωPBE-D3(BJ)": 13.2}}], "B3LYP-D4_harmonic_wavenumbers_cm⁻¹": "75 94 106 131 160 180 197 282 322 391 424 449 499 547 606 618 636 729 761 785 873 899 985 1036 1060 1150 1185 1241 1285 1313 1382 1440 1446 1465 1566 1588 1600 3082 3085 3149 3162 3436 3508 3698 3708 3711 3769 3779", "B3LYP-D4_atoms_Å": "Pd 0.000 0.000 0.000; N 1.903 0.658 0.059; C 2.124 1.576 -1.094; C 0.923 2.481 -1.216; O -0.236 1.587 -1.271; H 2.571 -0.120 0.041; H 2.041 1.151 0.951; H 2.241 0.960 -1.996; H 3.041 2.164 -0.939; H 0.947 3.074 -2.140; H 0.816 3.141 -0.343; O 0.435 -1.611 1.204; O -1.983 -0.643 -0.108; H -1.067 2.085 -1.160; H -0.321 -2.220 1.285; H 0.663 -1.351 2.116; H -2.556 -0.200 0.544; H -2.396 -0.477 -0.974", "forms_compared_with_outer_waters": {"about": "Each is from its own search, and as DFT left it. Their free energies are by ωB97M-V and the learned potential's vibrations, and are unsure by about 10 kJ/mol. ", "forms": [{"form": "[Pd(C₂H₇NO)(H₂O)₂]²⁺", "spin": "singlet", "shape": "square planar", "donors": {"amine N of C₂H₇NO": 1, "alcohol OH of C₂H₇NO": 1, "H₂O": 2}, "the_ligands'_movable_protons_are_on": {"alcohol O, bound to the centre": 1}, "free_energy_kJ_per_mol": 0}, {"form": "[Pd(C₂H₇NO)(H₂O)₃]²⁺", "spin": "singlet", "shape": "square planar", "donors": {"amine N of C₂H₇NO": 1, "H₂O": 3}, "the_ligands'_movable_protons_are_on": {"alcohol O": 1}, "free_energy_kJ_per_mol": 3}]}, "its_clusters_with_outer_waters": [{"hydrogen_bonds_given_to_the_outer_waters": 7, "hydrogen_bonds_taken_from_them": 2, "ωB97M-V_charge_on_them_e": 0.49, "B3LYP-D4_bonds_to_the_centre_Å": {"amine N of C₂H₇NO": [2.012], "alcohol OH of C₂H₇NO": [2.05], "H₂O": [2.054, 2.089]}, "ωB97M-V_chemical_potential_less_that_with_no_outer_waters_kJ_per_mol": -32.2}], "the_first_cluster's_B3LYP-D4_atoms_Å": "Pd 0.000 0.000 0.000; N 1.952 0.386 -0.295; C 2.069 1.223 -1.513; C 1.040 2.327 -1.419; O -0.243 1.709 -1.106; H 2.533 -0.459 -0.347; H 2.231 0.908 0.559; H 1.880 0.585 -2.388; H 3.084 1.644 -1.596; H 0.944 2.873 -2.367; H 1.289 3.031 -0.612; O 0.439 -1.567 1.254; O -2.054 -0.215 0.317; H -0.763 2.324 -0.478; H -0.166 -2.380 1.217; H 0.380 -1.162 2.166; H -2.210 0.229 1.197; H -2.583 0.320 -0.355; O -3.510 1.121 -1.421; H -3.052 1.177 -2.275; H -3.644 2.056 -1.143; O 4.648 1.502 3.259; H 4.648 0.511 3.248; H 4.778 1.746 4.188; O 3.149 -2.135 0.939; H 2.178 -2.095 1.091; H 3.335 -3.054 0.695; O -3.836 3.749 -0.517; H -4.625 3.912 0.025; H -3.846 4.447 -1.192; O -3.337 -2.681 0.256; H -2.957 -1.773 0.292; H -4.072 -2.674 0.889; O 2.107 1.701 2.272; H 1.743 2.613 2.173; H 3.006 1.771 2.674; O 0.900 4.149 1.817; H 0.030 3.913 1.422; H 0.685 4.660 2.611; O -1.985 1.168 2.588; H -2.657 1.254 3.281; H -1.180 0.778 3.016; O 4.576 -1.236 3.113; H 4.042 -1.575 2.352; H 4.171 -1.632 3.899; O -0.997 -3.729 1.113; H -1.086 -4.158 1.978; H -1.916 -3.458 0.853; O 0.362 0.016 3.385; H 0.589 -0.211 4.299; H 1.058 0.660 3.066; O -1.438 3.131 0.685; H -2.293 3.470 0.333; H -1.675 2.480 1.387"}], "notes_on_the_results": {"doubts": ["[Pd(H₂O)₄]²⁺: In a cluster with outer waters: It has an imaginary wavenumber of 133i cm⁻¹, which was counted as real, so it may not be a minimum."]}, "run_times": ["a search by a learned potential (OrbMol-v2, with a cheap continuum), with single points by B3LYP-D4 in C-PCM water in PySCF, 3 runs (3 to 13 atoms): 18 to 76 s each on 8 vCPUs (AMD EPYC).", "relaxation of the likeliest forms by B3LYP-D4 in C-PCM water, in PySCF, 3 runs (3 to 13 atoms): 17 to 424 s each on 4 vCPUs (AMD EPYC, Intel Xeon).", "a search by a learned potential (OrbMol-v2, with a cheap continuum), with single points and forces by B3LYP-D4 in C-PCM water in PySCF, 3 runs (13 to 24 atoms): 104 to 446 s each on 8 vCPUs (AMD EPYC).", "vibrations by B3LYP-D4 in C-PCM water, in PySCF, 3 runs (3 to 13 atoms): 5 to 297 s each on 4 vCPUs (AMD EPYC).", "def2-TZVPD single points in PySCF, in four functionals in SMD water, and in ωB97M-V also in C-PCM and a vacuum, 11 runs (3 to 21 atoms): 11 to 774 s each on 4 vCPUs (AMD EPYC, Intel Xeon).", "a search of outer waters by a learned potential (OrbMol-v2, with a cheap continuum), 8 runs (47 to 57 atoms): 503 to 983 s each on 32 vCPUs (AMD EPYC, Intel Xeon).", "relaxation with outer waters by B3LYP-D4 in C-PCM water, in PySCF, 8 runs (47 to 57 atoms): 538 to 1,097 s each on 16 vCPUs (AMD EPYC, Intel Xeon).", "vibrations with outer waters by B3LYP-D4 in C-PCM water, in PySCF, 11 runs (47 to 54 atoms): 1,059 to 2,458 s each on 32 vCPUs (AMD EPYC, Intel Xeon).", "def2-TZVPD single points in PySCF, in three functionals in SMD water, 8 runs (47 to 57 atoms): 525 to 1,633 s each on 16 vCPUs (AMD EPYC, Intel Xeon).", "relaxation of the likeliest forms by B3LYP-D4 in C-PCM water, in PySCF (24 atoms): 373 s on 8 vCPUs (AMD EPYC).", "vibrations by B3LYP-D4 in C-PCM water, in PySCF, 2 runs (18 to 21 atoms): 251 to 398 s each on 16 vCPUs (AMD EPYC)."]}